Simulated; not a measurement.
{"formula": "Dy2OsB6", "space_group": "Pbam", "property": "electric field gradients and quadrupole couplings", "method": {"name": "r²SCAN", "program": "our DFT code", "known_error": "These runs use's own PAW data, which differ from the ground state's."}, "notes": ["The gradients are for atoms at rest. Vzz is the tensor's principal value of largest size. A coupling is the size of eQVzz/h, for the isotope's tabulated quadrupole moment Q (Stone, IAEA, INDC(NDS)-0833, 2021). A site's number counts its element's sites in the structure's order.", "Spin–orbit coupling is left out, which can move the gradients at and beside Os. In our tests it moved some heavy elements' by next to nothing, and Bi's in Bi₂Se₃ by over half.", "We haven't compared a gradient at Os with measurement, so the known error doesn't cover it.", "In our tests on five metals of lanthanides with 4f in the core, each relaxed in both codes, our DFT code's and VASP's gradients at atoms other than the lanthanide and Pt differed by up to a quarter, and small ones and their asymmetries by more.", "Any hyperfine field from the 4f moments of Dy is left out.", "The remaining notes are on the crystal's structure and ground state.", "Dy is calculated as trivalent, with its 4f electrons held in the core, so their moment and levels are left out. Its PAW file is pslibrary's, regenerated with an added f projector that was set by agreement with VASP.", "The ground state's values with spin–orbit coupling are our DFT code's without it, plus the changes that VASP finds in r²SCAN, since our DFT code can't add it with our PAW files that hold 4f electrons in the core."], "caution": "Some of these results are doubtful; see the notes after them.", "structure": {"cell": {"a": 9.142, "b": 11.507, "c": 3.653}, "sites": [["Dy", "4g", 0.0559, 0.1265, 0], ["Dy", "4g", 0.1778, 0.4137, 0], ["Os", "4g", 0.1374, 0.6785, 0], ["B", "4h", 0.0163, 0.2869, 0.5], ["B", "4h", 0.0536, 0.5673, 0.5], ["B", "4h", 0.1115, 0.969, 0.5], ["B", "4h", 0.1322, 0.8141, 0.5], ["B", "4h", 0.2097, 0.2328, 0.5], ["B", "4h", 0.2471, 0.58, 0.5]], "relaxed_in": "r²SCAN", "starting_structure": "a calculated one from the Materials Project"}, "values": {"sites": {"Dy1": {"Vzz_1e21_V_per_m2": null}, "Dy2": {"Vzz_1e21_V_per_m2": null}, "Os": {"Vzz_1e21_V_per_m2": 5.69, "asymmetry": 0.97, "isotope": "189Os", "quadrupole_coupling_size_MHz": 118, "highest_NQR_line_MHz": 67.8}, "B1": {"Vzz_1e21_V_per_m2": 0.46, "asymmetry": 0.15, "isotope": "11B", "quadrupole_coupling_size_MHz": 0.453, "highest_NQR_line_MHz": 0.227}, "B2": {"Vzz_1e21_V_per_m2": 0.73, "asymmetry": 0.54, "isotope": "11B", "quadrupole_coupling_size_MHz": 0.719, "highest_NQR_line_MHz": 0.377}, "B3": {"Vzz_1e21_V_per_m2": 0.95, "asymmetry": 0.0, "isotope": "11B", "quadrupole_coupling_size_MHz": 0.933, "highest_NQR_line_MHz": 0.466}, "B4": {"Vzz_1e21_V_per_m2": 1.03, "asymmetry": 0.47, "isotope": "11B", "quadrupole_coupling_size_MHz": 1.01, "highest_NQR_line_MHz": 0.524}, "B5": {"Vzz_1e21_V_per_m2": 0.76, "asymmetry": 0.85, "isotope": "11B", "quadrupole_coupling_size_MHz": 0.744, "highest_NQR_line_MHz": 0.414}, "B6": {"Vzz_1e21_V_per_m2": 0.7, "asymmetry": 0.3, "isotope": "11B", "quadrupole_coupling_size_MHz": 0.684, "highest_NQR_line_MHz": 0.347}}}, "ground_state": {"method": "r²SCAN", "program": "our DFT code", "energy_above_hull_meV_per_atom": 0, "magnetic_order_without_4f_moments": "none"}, "notes_on_the_results": {"notes": ["In 10²¹ V/m², Vzz comes out as −4.77 (asymmetry 0.37) at Dy1 and −7.03 (asymmetry 0.37) at Dy2. That isn't given as a value, since the 4f electrons are frozen as a round shell, which leaves out their own gradient.", "By Löwdin's projections in our DFT code, Os's d orbitals hold 6.74 electrons, and dxy + dx²−y² − (dxz + dyz)/2 − dz² is −0.11, with z along the axis of Vzz. These counts move charge from anions to cations, so they compare only between sites with like neighbours, and to about 0.03 electron. A positive imbalance makes Vzz more positive, but uneven p orbitals, which aren't counted, often outweigh it.", "At B1, B2, B3, B4, B5 and B6, a coarser mesh of k-points may change the gradient by up to a quarter, or by 0.04 × 10²¹ V/m² where it is small.", "Where the asymmetry is near 1, Vzz's sign and axis say little."]}, "run_times": {"this_property": ["Our DFT code, r²SCAN single point with electric field gradients (36 atoms, 240 k-points): 81 s on 4 vCPUs (Intel Xeon).", "Our DFT code, r²SCAN single point with electric field gradients on a coarser k-mesh as a check (36 atoms, 144 k-points): 75 s on 4 vCPUs (Intel Xeon).", "Our DFT code, r²SCAN single point (36 atoms, 240 k-points): 31 s on 16 vCPUs (AMD EPYC).", "Together these used 19 vCPU-minutes."]}}